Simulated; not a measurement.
{"material": "Sn(100) on CaMoO₄(112) (scheelite structure)", "family": "metal films on oxides and halides", "design": {"metal": "Sn(100)", "substrate": "CaMoO4(112)"}, "interface": "Sn(100) on CaMoO₄(112) (scheelite structure)", "metal_structure": "β-tin", "model": "A clean film on a clean face, at 0 K. It is strained to a common cell with at least six of its atoms to a layer, and never to a smaller one or a multiple of that, even where the two lattices match, so it usually meets the face at many different sites. The work of adhesion is the work to part them, or twice the metal's surface energy if that is less. The contact angle follows from it by the Young–Dupré equation.", "method": "r²SCAN+rVV10 with PAW at 450 eV, in the DFT code. The learned potential PET-MAD searched for the face's reconstruction and the film's placing, and DFT relaxed the lowest that it found, with the ceramic's lower half held and the film's outer layers rigid. There is no dipole correction. Each material's crystal and surface energy, and an insulator's band edges, were calculated once beforehand, and aren't among this design's timed runs.", "check_against_measurements": {"summary": "The work of adhesion was compared with published wetting, mostly read at second hand (Harding 1970, Ogino 1973, Li 1992, Gladkikh 2015, and others). Nearly all is of liquid drops, whose works were divided by 0.78, the median ratio of the liquids' measured tensions to the calculated surface energies. On 46 pairs, changes were 0.73 J/m² off, against 0.84 for predicting none, but changes of substrate alone were no better than predicting none, and Fe, Co and Ni on silica came out about 1 J/m² too low. So the least change is supported only for a change of metal. A single contact angle, fitted to all pairs, does better, at 0.60. Pairs that reacted in the laboratory were left out, though some are allowed here, such as Ti on MgO. The angle was not scored, and the height and the barrier are unchecked. Three pairs that were found later, on Y₂O₃ and BaTiO₃, were missed by 0.4 to 0.6 J/m², and leave those figures nearly as they are. Only 16 of the listed crystals were compared, so the rest are unchecked, as are films of Sb, Bi and compounds.", "properties": {"work of adhesion": {"bar": "missed, with an error in a change of 0.73 J/m² where at most 0.45 was allowed, and 73% of signs right where 80% were needed", "least_change_taken_as_resolved": "0.8 J/m²"}}, "failed": {"a work of adhesion's change between two substrates": "an error in a change of 0.68 J/m², against a bar of 0.45 and 0.60 for predicting no change"}}, "warnings": ["A barrier below about 1 eV may be no barrier at all, since r²SCAN's Fermi level stops near its own conduction edge, which lies up to 0.8 eV below HSE06's.", "There is no Hubbard U, and no spin unless the metal is a magnet, so electrons that pass to the oxide's cations are poorly described."], "work_of_adhesion_J_per_m2": 0.38, "work_to_part_J_per_m2": 0.38, "work_to_part_before_sides_relax_J_per_m2": 0.47, "work_to_part_by_PET_MAD_J_per_m2": 0.17, "given_back_as_sides_relax_J_per_m2": {"film": 0.05, "ceramic": 0.04}, "contact_angle_degrees": 111, "metal_surface_energy_J_per_m2": 0.59, "ceramic_surface_energy_mean_of_both_faces_J_per_m2": 0.8, "first_layer_above_highest_ceramic_atom_angstrom": 2.05, "first_layer_to_nearest_ceramic_atom": {"Sn–O": {"least_angstrom": 2.33, "mean_angstrom": 3.27, "film_atoms": 16, "film_atoms_near_the_least": 3, "near_means_within_angstrom": 0.35}, "Sn–Ca": {"least_angstrom": 3.54, "mean_angstrom": 4.39, "film_atoms": 16, "film_atoms_near_the_least": 6, "near_means_within_angstrom": 0.35}, "Sn–Mo": {"least_angstrom": 3.91, "mean_angstrom": 4.37, "film_atoms": 16, "film_atoms_near_the_least": 7, "near_means_within_angstrom": 0.35}}, "in_the_top_angstrom_of_a_cell_of_the_bare_face": "2 O", "area_angstrom2": 148.8, "film_principal_strains": [0.0358, -0.0296], "angle_as_laid_between_film_shortest_in_plane_bond_and_face_shortest_repeat_degrees": 13.2, "k_mesh": [4, 1, 1], "electron_barrier_with_HSE06_edges_eV": 0.77, "ceramic_HSE06_gap_on_its_mesh_eV": 4.86, "barrier_range_over_the_middle_atoms_eV": 0.54, "barrier_definition": "The bulk's HSE06 conduction edge, lined up on the electrostatic potential at the slab's middle atoms, less the slab's r²SCAN+rVV10 Fermi level. The range is the span of those atoms' line-ups. That span is between single sites of a thin, relaxed slab, and isn't the mean's error. In 173 test designs the innermost atoms alone moved the mean by at most about 0.25 eV.", "bulk_HSE06_and_r2SCAN_edges_seconds_on_16_CPUs": 61, "crystals": ["CaMoO₄ is indexed in I41/a, with a = 5.202 Å, c = 11.306 Å, as DFT relaxed it. It started from the Crystallography Open Database's entry 1570754, which PET-MAD relaxed first."], "structure_relaxed_by_PET_MAD": {"cell_angstrom": [[0.0, 6.744, 0.0], [-22.07, 0.0, 0.0], [0.0, 0.0, 31.689]], "elements": ["O", "O", "O", "O", "O", "O", "O", "O", "O", "O", "O", "O", "Ca", "Ca", "Ca", "Ca", "Ca", "Ca", "Mo", "Mo", "Mo", "Mo", "Mo", "Mo", "O", "O", "O", "O", "O", "O", "O", "O", "O", "O", "O", "O", "O", "O", "O", "O", "O", "O", "O", "O", "O", "O", "O", "O", "Ca", "Ca", "Ca", "Ca", "Ca", "Ca", "Mo", "Mo", "Mo", "Mo", "Mo", "Mo", "O", "O", "O", "O", "O", "O", "O", "O", "O", "O", "O", "O", "O", "O", "O", "O", "O", "O", "O", "O", "O", "O", "O", "O", "Ca", "Ca", "Ca", "Ca", "Ca", "Ca", "Mo", "Mo", "Mo", "Mo", "Mo", "Mo", "O", "O", "O", "O", "O", "O", "O", "O", "O", "O", "O", "O", "Sn", "Sn", "Sn", "Sn", "Sn", "Sn", "Sn", "Sn", "Sn", "Sn", "Sn", "Sn", "Sn", "Sn", "Sn", "Sn", "Sn", "Sn", "Sn", "Sn", "Sn", "Sn", "Sn", "Sn", "Sn", "Sn", "Sn", "Sn", "Sn", "Sn", "Sn", "Sn", "Sn", "Sn", "Sn", "Sn", "Sn", "Sn", "Sn", "Sn", "Sn", "Sn", "Sn", "Sn", "Sn", "Sn", "Sn", "Sn", "Sn", "Sn", "Sn", "Sn", "Sn", "Sn", "Sn", "Sn", "Sn", "Sn", "Sn", "Sn", "Sn", "Sn", "Sn", "Sn"], "positions_angstrom": [[-1.695, 5.919, 5.5], [-9.052, 5.919, 5.5], [-16.409, 5.919, 5.5], [-1.399, 2.214, 6.372], [-8.756, 2.214, 6.372], [-16.112, 2.214, 6.372], [-6.949, 4.402, 6.59], [-14.306, 4.402, 6.59], [-21.662, 4.402, 6.59], [-5.829, 1.802, 6.787], [-13.186, 1.802, 6.787], [-20.543, 1.802, 6.787], [-5.646, 6.228, 7.315], [-13.003, 6.228, 7.315], [-20.36, 6.228, 7.315], [-3.587, 2.626, 7.288], [-10.944, 2.626, 7.288], [-18.301, 2.626, 7.288], [-1.885, 6.106, 7.173], [-9.242, 6.106, 7.173], [-16.599, 6.106, 7.173], [-22.014, 2.782, 7.171], [-7.3, 2.782, 7.171], [-14.657, 2.782, 7.171], [-3.403, 0.334, 7.366], [-10.76, 0.334, 7.366], [-18.117, 0.334, 7.366], [-2.314, 4.508, 7.869], [-9.671, 4.508, 7.869], [-17.028, 4.508, 7.869], [-0.401, 0.045, 7.966], [-7.758, 0.045, 7.966], [-15.115, 0.045, 7.966], [-5.136, 4.104, 8.541], [-12.493, 4.104, 8.541], [-19.85, 4.104, 8.541], [-0.275, 2.772, 8.938], [-7.632, 2.772, 8.938], [-14.988, 2.772, 8.938], [-5.15, 0.11, 9.483], [-12.507, 0.11, 9.483], [-19.864, 0.11, 9.483], [-3.348, 2.328, 9.581], [-10.704, 2.328, 9.581], [-18.061, 2.328, 9.581], [-2.224, 6.48, 10.025], [-9.581, 6.48, 10.025], [-16.938, 6.48, 10.025], [-1.839, 4.098, 10.274], [-9.196, 4.098, 10.274], [-16.553, 4.098, 10.274], [0.0, 0.726, 10.274], [-7.357, 0.726, 10.274], [-14.714, 0.726, 10.274], [-5.518, 4.098, 10.274], [-12.874, 4.098, 10.274], [-20.231, 4.098, 10.274], [-3.678, 0.726, 10.274], [-11.035, 0.726, 10.274], [-18.392, 0.726, 10.274], [-6.939, 5.108, 10.6], [-14.304, 5.101, 10.598], [-21.665, 5.095, 10.602], [-5.869, 2.518, 11.026], [-13.213, 2.51, 11.013], [-20.567, 2.515, 11.019], [-4.058, 4.686, 11.118], [-11.409, 4.691, 11.1], [-18.771, 4.692, 11.111], [-1.53, 2.096, 11.664], [-8.886, 2.065, 11.645], [-16.238, 2.063, 11.654], [-4.057, 0.718, 12.019], [-11.404, 0.715, 12.022], [-18.751, 0.716, 12.025], [-1.396, 4.813, 12.674], [-8.767, 4.803, 12.588], [-16.116, 4.804, 12.628], [-6.885, 0.296, 12.848], [-14.221, 0.301, 12.793], [-21.577, 0.33, 12.717], [-5.806, 4.524, 13.366], [-13.137, 4.508, 13.285], [-20.511, 4.541, 13.333], [-5.56, 2.214, 13.308], [-12.911, 2.199, 13.292], [-20.264, 2.218, 13.306], [-3.562, 5.389, 13.273], [-10.912, 5.391, 13.257], [-18.262, 5.384, 13.265], [-1.87, 2.082, 13.42], [-9.23, 2.066, 13.4], [-16.575, 2.057, 13.41], [-22.008, 5.516, 13.438], [-7.342, 5.441, 13.462], [-14.652, 5.448, 13.434], [-3.343, 3.062, 13.786], [-10.699, 3.054, 13.768], [-18.043, 3.045, 13.767], [-2.222, 0.456, 13.993], [-9.571, 0.448, 13.996], [-16.899, 0.432, 14.016], [-0.41, 2.635, 14.246], [-7.778, 2.663, 14.205], [-15.121, 2.661, 14.207], [-7.724, 5.527, 15.17], [-14.857, 5.561, 15.171], [-0.145, 5.794, 15.155], [-11.27, 6.387, 17.194], [-8.561, 8.344, 17.421], [-14.228, 4.978, 17.256], [-16.763, 9.89, 17.444], [-22.346, 6.385, 17.296], [-19.658, 8.176, 17.181], [-25.102, 4.788, 17.316], [-27.878, 9.883, 17.289], [-13.658, 8.51, 17.263], [-10.992, 10.115, 17.379], [-16.581, 6.906, 17.532], [-19.175, 5.044, 17.203], [-24.675, 8.452, 17.398], [-21.973, 10.128, 17.506], [-27.388, 6.848, 17.402], [-30.151, 5.304, 17.325], [-11.41, 9.836, 20.302], [-8.649, 4.781, 20.411], [-14.134, 8.17, 20.229], [-16.961, 6.488, 20.408], [-22.459, 9.79, 20.386], [-19.634, 4.766, 20.178], [-25.198, 8.128, 20.309], [-27.963, 6.46, 20.308], [-10.95, 6.787, 20.167], [-30.229, 8.508, 20.331], [-13.681, 5.137, 20.385], [-16.409, 10.226, 20.345], [-21.944, 6.761, 20.404], [-19.274, 8.473, 20.171], [-24.725, 5.109, 20.264], [-27.482, 10.174, 20.244], [-11.485, 6.432, 23.256], [-8.726, 8.118, 23.256], [-14.244, 4.746, 23.256], [-17.002, 9.805, 23.256], [-22.52, 6.432, 23.256], [-19.761, 8.118, 23.256], [-25.279, 4.746, 23.256], [-28.037, 9.805, 23.256], [-13.554, 8.54, 23.256], [-10.795, 10.226, 23.256], [-16.313, 6.854, 23.256], [-19.071, 5.168, 23.256], [-24.589, 8.54, 23.256], [-21.83, 10.226, 23.256], [-27.348, 6.854, 23.256], [-30.106, 5.168, 23.256], [-11.485, 9.805, 26.189], [-8.726, 4.746, 26.189], [-14.244, 8.119, 26.189], [-17.002, 6.432, 26.189], [-22.52, 9.805, 26.189], [-19.761, 4.746, 26.189], [-25.279, 8.119, 26.189], [-28.037, 6.432, 26.189], [-10.795, 6.854, 26.189], [-30.106, 8.54, 26.189], [-13.554, 5.168, 26.189], [-16.313, 10.226, 26.189], [-21.83, 6.854, 26.189], [-19.071, 8.54, 26.189], [-24.589, 5.168, 26.189], [-27.348, 10.226, 26.189]]}, "structure_relaxed_by_DFT": {"cell_angstrom": [[0.0, 6.744, 0.0], [-22.07, 0.0, 0.0], [0.0, 0.0, 31.689]], "elements": ["O", "O", "O", "O", "O", "O", "O", "O", "O", "O", "O", "O", "Ca", "Ca", "Ca", "Ca", "Ca", "Ca", "Mo", "Mo", "Mo", "Mo", "Mo", "Mo", "O", "O", "O", "O", "O", "O", "O", "O", "O", "O", "O", "O", "O", "O", "O", "O", "O", "O", "O", "O", "O", "O", "O", "O", "Ca", "Ca", "Ca", "Ca", "Ca", "Ca", "Mo", "Mo", "Mo", "Mo", "Mo", "Mo", "O", "O", "O", "O", "O", "O", "O", "O", "O", "O", "O", "O", "O", "O", "O", "O", "O", "O", "O", "O", "O", "O", "O", "O", "Ca", "Ca", "Ca", "Ca", "Ca", "Ca", "Mo", "Mo", "Mo", "Mo", "Mo", "Mo", "O", "O", "O", "O", "O", "O", "O", "O", "O", "O", "O", "O", "Sn", "Sn", "Sn", "Sn", "Sn", "Sn", "Sn", "Sn", "Sn", "Sn", "Sn", "Sn", "Sn", "Sn", "Sn", "Sn", "Sn", "Sn", "Sn", "Sn", "Sn", "Sn", "Sn", "Sn", "Sn", "Sn", "Sn", "Sn", "Sn", "Sn", "Sn", "Sn", "Sn", "Sn", "Sn", "Sn", "Sn", "Sn", "Sn", "Sn", "Sn", "Sn", "Sn", "Sn", "Sn", "Sn", "Sn", "Sn", "Sn", "Sn", "Sn", "Sn", "Sn", "Sn", "Sn", "Sn", "Sn", "Sn", "Sn", "Sn", "Sn", "Sn", "Sn", "Sn"], "positions_angstrom": [[-1.695, 5.919, 5.5], [-9.052, 5.919, 5.5], [-16.409, 5.919, 5.5], [-1.399, 2.214, 6.372], [-8.756, 2.214, 6.372], [-16.112, 2.214, 6.372], [-6.949, 4.402, 6.59], [-14.306, 4.402, 6.59], [-21.662, 4.402, 6.59], [-5.829, 1.802, 6.787], [-13.186, 1.802, 6.787], [-20.543, 1.802, 6.787], [-5.646, 6.228, 7.315], [-13.003, 6.228, 7.315], [-20.36, 6.228, 7.315], [-3.587, 2.626, 7.288], [-10.944, 2.626, 7.288], [-18.301, 2.626, 7.288], [-1.885, 6.106, 7.173], [-9.242, 6.106, 7.173], [-16.599, 6.106, 7.173], [-22.014, 2.782, 7.171], [-7.3, 2.782, 7.171], [-14.657, 2.782, 7.171], [-3.403, 0.334, 7.366], [-10.76, 0.334, 7.366], [-18.117, 0.334, 7.366], [-2.314, 4.508, 7.869], [-9.671, 4.508, 7.869], [-17.028, 4.508, 7.869], [-0.401, 0.045, 7.966], [-7.758, 0.045, 7.966], [-15.115, 0.045, 7.966], [-5.136, 4.104, 8.541], [-12.493, 4.104, 8.541], [-19.85, 4.104, 8.541], [-0.275, 2.772, 8.938], [-7.632, 2.772, 8.938], [-14.988, 2.772, 8.938], [-5.15, 0.11, 9.483], [-12.507, 0.11, 9.483], [-19.864, 0.11, 9.483], [-3.348, 2.328, 9.581], [-10.704, 2.328, 9.581], [-18.061, 2.328, 9.581], [-2.224, 6.48, 10.025], [-9.581, 6.48, 10.025], [-16.938, 6.48, 10.025], [-1.839, 4.098, 10.274], [-9.196, 4.098, 10.274], [-16.553, 4.098, 10.274], [0.0, 0.726, 10.274], [-7.357, 0.726, 10.274], [-14.714, 0.726, 10.274], [-5.518, 4.098, 10.274], [-12.874, 4.098, 10.274], [-20.231, 4.098, 10.274], [-3.678, 0.726, 10.274], [-11.035, 0.726, 10.274], [-18.392, 0.726, 10.274], [-6.957, 5.1, 10.554], [-14.319, 5.096, 10.558], [-21.678, 5.096, 10.554], [-5.847, 2.504, 10.989], [-13.193, 2.498, 10.975], [-20.548, 2.498, 10.974], [-4.06, 4.715, 11.083], [-11.405, 4.718, 11.064], [-18.764, 4.719, 11.068], [-1.547, 2.06, 11.581], [-8.889, 2.072, 11.555], [-16.249, 2.05, 11.572], [-4.048, 0.722, 12.01], [-11.397, 0.724, 12.012], [-18.748, 0.723, 12.014], [-1.456, 4.799, 12.536], [-8.796, 4.774, 12.539], [-16.158, 4.802, 12.543], [-6.865, 0.306, 12.697], [-14.214, 0.305, 12.653], [-21.596, 0.322, 12.636], [-5.818, 4.499, 13.207], [-13.144, 4.465, 13.131], [-20.523, 4.483, 13.135], [-5.571, 2.194, 13.319], [-12.919, 2.167, 13.317], [-20.282, 2.181, 13.332], [-3.562, 5.36, 13.3], [-10.912, 5.354, 13.284], [-18.282, 5.373, 13.288], [-1.886, 2.055, 13.344], [-9.22, 2.056, 13.317], [-16.586, 2.05, 13.334], [-22.023, 5.459, 13.278], [-7.333, 5.453, 13.34], [-14.647, 5.439, 13.285], [-3.36, 3.031, 13.703], [-10.7, 3.011, 13.721], [-18.046, 3.036, 13.692], [-2.21, 0.436, 13.939], [-9.492, 0.412, 13.856], [-16.889, 0.431, 13.952], [-0.442, 2.655, 14.15], [-7.779, 2.65, 14.133], [-15.136, 2.662, 14.127], [-7.602, 5.59, 15.042], [-14.828, 5.606, 14.997], [-0.174, 5.642, 14.979], [-11.309, 6.492, 16.653], [-8.708, 8.391, 17.168], [-14.228, 5.226, 17.233], [-16.52, 9.997, 17.215], [-22.468, 6.152, 17.246], [-19.824, 7.663, 16.605], [-25.292, 4.635, 16.884], [-28.014, 9.89, 17.048], [-13.654, 8.512, 17.071], [-11.126, 10.265, 17.143], [-16.729, 7.04, 17.192], [-19.066, 4.788, 16.817], [-24.281, 8.543, 17.266], [-21.653, 10.043, 17.302], [-27.086, 7.054, 17.276], [-29.757, 5.567, 17.368], [-11.61, 9.79, 20.012], [-8.923, 4.69, 20.1], [-14.306, 8.209, 19.971], [-16.98, 6.658, 20.076], [-22.598, 9.616, 20.076], [-19.512, 4.601, 19.779], [-25.349, 7.965, 20.005], [-28.134, 6.35, 20.061], [-10.853, 6.912, 19.605], [-30.179, 8.55, 20.036], [-13.539, 5.292, 20.178], [-16.266, 10.497, 20.085], [-21.813, 6.677, 20.147], [-19.379, 8.35, 19.546], [-24.724, 5.016, 19.812], [-27.443, 10.128, 19.924], [-11.535, 6.414, 22.924], [-8.776, 8.1, 22.924], [-14.294, 4.728, 22.924], [-17.052, 9.786, 22.924], [-22.57, 6.414, 22.924], [-19.811, 8.1, 22.924], [-25.329, 4.728, 22.924], [-28.088, 9.786, 22.924], [-13.604, 8.521, 22.924], [-10.845, 10.207, 22.924], [-16.363, 6.835, 22.924], [-19.122, 5.149, 22.924], [-24.639, 8.521, 22.924], [-21.88, 10.207, 22.924], [-27.398, 6.835, 22.924], [-30.157, 5.149, 22.924], [-11.535, 9.786, 25.857], [-8.776, 4.728, 25.857], [-14.294, 8.1, 25.857], [-17.052, 6.414, 25.857], [-22.57, 9.786, 25.857], [-19.811, 4.728, 25.857], [-25.329, 8.1, 25.857], [-28.088, 6.414, 25.857], [-10.845, 6.835, 25.857], [-30.157, 8.521, 25.857], [-13.604, 5.149, 25.857], [-16.363, 10.208, 25.857], [-21.88, 6.835, 25.857], [-19.122, 8.521, 25.857], [-24.639, 5.149, 25.857], [-27.398, 10.208, 25.857]]}, "run_times": ["search of a film's placings with PET-MAD (172 atoms): 256 s on 16 vCPUs (AMD EPYC).", "r²SCAN+rVV10 relaxation of a slab, 5 runs (64 to 172 atoms): 61 to 972 s each on 16 vCPUs (AMD EPYC, Intel Xeon).", "r²SCAN+rVV10 levels of a slab (172 atoms): 240 s on 16 vCPUs (Intel Xeon)."]}